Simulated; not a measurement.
{"title": "HF splitting its H–F bond, from starts over Y and O, on hydroxylated bixbyite Y₂O₃(111), with 3.1 bridging OH per nm²", "sort": "an etchant's dissociation", "process": "chemical etching, by neutral molecules or atoms in a vacuum, with no ions, light or solvent", "equation": "the surface + HF(g) → F (on 1 Y) + H (on 1 O)", "notation": "A star marks an atom that is bound to the rest of the solid, a dot a dangling bond, and (g) one molecule or atom in the gas.", "surface": "hydroxylated bixbyite Y₂O₃(111), with 3.1 bridging OH per nm².", "molecules": ["HF, hydrogen fluoride"], "series": [{"series": "A molecule parts over two of the surface's atoms (the proton's relay: none; the surface: hydroxylated bixbyite Y₂O₃(111), with 3.1 bridging OH per nm²; the atoms to which its halves are drawn: Y and O)", "what_changes": "the etchant", "here": "HF"}, {"series": "A molecule parts over two of the surface's atoms (the etchant: HF; the proton's relay: none; the atoms to which its halves are drawn: a cation and O)", "what_changes": "the surface and its site", "here": "hydroxylated bixbyite Y₂O₃(111), with 3.1 bridging OH per nm²; Y and O"}], "method": {"slab": "The slab was cut from the bulk crystal, with 3 trilayers, of which the lowest is held. Water was split on it, at places that were sought with the learned potential PET-MAD and ranked in r²SCAN+rVV10. Its back has the same ending, which is held too. For this record DFT relaxed all but the 49 held atoms of the slab's 138 (Y₄₈H₁₂O₇₈), in a periodic cell of 14.97 by 14.97 Å at 120° (1.94 nm²) that is 25 Å high.", "dft": "Plane-wave PAW DFT in our DFT code, with a cutoff of 570 eV (around which the plane waves fade out), the Γ point alone, Gaussian smearing of 0.01 eV and a dipole correction. Each gas is one molecule in a box, at the same cutoff. Structures were converged on r²SCAN+rVV10's own forces, to 0.03 eV/Å unless a doubt says otherwise, by our optimiser, in which a learned potential only chooses the next point. Each energy is then a single point with a search for lower electronic states, magnetic ones included. The values in HSE06-D3(BJ), rev-vdW-DF2, RPBE and ωB97M-V are such single points on r²SCAN+rVV10's structures, and not those methods' own minima or saddles. RPBE has no dispersion term, so can put a state that dispersion binds, as it does a large adsorbed molecule, far too high. VASP 6.6.1 repeated r²SCAN+rVV10's single points, with its own PAW datasets and a cutoff of 600 eV.", "search": "Paths were searched with the potential PET-MAD (PET-MAD-S 1.6, learned from r²SCAN without spin), with D3(BJ) added. From 3 choices of reacting atoms it relaxed 128 poses with the bonds half made, tried to climb from 22 of them to saddles, and drove the bonds from 16 other starts, and found 16 paths, repeats included. One of the lowest paths was then tried in DFT. A lower path, or another reaction altogether, may exist. Any barrier between the gas and the path's start wasn't searched for in DFT. Beside those counts, a second search from 36 new starts, with another learned potential, offered DFT no further path.", "zero_point_terms": "They are harmonic, from the vibrations of 10 atoms at and around the reacting bonds, with all the others held."}, "known_errors": ["This sort of step hasn't been checked against measurements. Where 17 saddles from the same search were set against experiments, mostly for small molecules on silicon and metals, r²SCAN+rVV10's energy from the gas was off by 0.38 eV on average (70% of their mean size), and too low in 16.", "In a random 44 steps with a whole barrier, a harder search from another seed moved that by a mean 0.04 eV (3%), and lowered no highest saddle by over 0.05 eV, but in two it found only a barrier 0.3 or 0.5 eV (5 or 48%) higher. Of eight with a partial or stray path, it lowered one by 1.05 eV (75% of those barriers' mean). Of 11 with no barrier, it gave a saddle in one. ", "Energies are electronic ones, extrapolated to no smearing, with no zero-point, thermal or entropy terms and no spin–orbit coupling. They hold for this slab and coverage, and the slab's size wasn't varied for this case."], "reacting_bonds": {"mechanism_searched": "The molecule's F is drawn towards Y, but may end elsewhere. Its H is drawn towards O, but may end elsewhere.", "site_and_mechanism": "over two bonded atoms", "bonds_to_break": ["F139–H140"], "pairs_that_the_search_drew_together": ["Y112–F139", "O126–H140"]}, "outcome": "No barrier was found along this path. DFT followed it downhill to the reacted state. It starts 0.32 eV below the reactants apart, with the gas's nearest atom 2.5 Å from one of the surface's. The lowest product found is F (on 3 Y) + H (on 1 O).", "values": [{"quantity": "barrier from the path's start to its end", "definition": "No saddle was found, in r²SCAN+rVV10. The other methods didn't test that.", "eV": {"r²SCAN+rVV10": 0.0}}, {"quantity": "reaction energy", "definition": "The energy of the path's end less that of the reactants apart. It's negative where the step releases energy. The product is the minimum in which this path ends, and may not be the lowest.", "eV": {"r²SCAN+rVV10": -1.98, "HSE06-D3(BJ)": -1.92, "rev-vdW-DF2": -1.78, "RPBE": -1.42, "ωB97M-V": -1.94, "r²SCAN+rVV10 in VASP": -1.98}, "agreement": "The slab's 4 methods with dispersion agree on the sign, and span 0.20 eV, or 10% of r²SCAN+rVV10's value. RPBE, without dispersion, has the same sign as r²SCAN+rVV10.", "zero_point_term_to_add_eV": {"r²SCAN+rVV10": 0.09}}, {"quantity": "reaction energy to the lowest product found", "definition": "The energy of the same bond's splitting, to the lowest product found, which a separate search for this surface's adsorbed forms had reached, and DFT relaxed again here. No path to that product was calculated. This case's series take this value. In it Y104 is bonded to O100, O101, O80, O94, F139 and O122; O122 is bonded to H140, Y106, Y111 and Y104; F139 is bonded to Y104, Y103 and Y102; H140 is bonded to O122.", "eV": {"r²SCAN+rVV10": -2.37, "HSE06-D3(BJ)": -2.28, "rev-vdW-DF2": -2.14, "RPBE": -1.8, "ωB97M-V": -2.38, "r²SCAN+rVV10 in VASP": -2.36}, "agreement": "The slab's 4 methods with dispersion agree on the sign, and span 0.24 eV, or 10% of r²SCAN+rVV10's value. RPBE, without dispersion, has the same sign as r²SCAN+rVV10."}], "states": {"about": "All of these are r²SCAN+rVV10's, unless a key names another method. An atom's number is its place in the cell, and a bonded neighbour is any atom within about 1.3 times the sum of the covalent radii, which at a saddle can be a mere contact. Energies count from the surface before the step, with any arriving gas far away. Stiff vibrations are the harmonic ones above 1300 cm⁻¹, of the atoms around the reacting bonds alone. A slab's gap and edges are those of the whole thin slab at its k-points, surface states and underside included, so they aren't the material's own. Where a molecule has no bound empty level, its LUMO is a state of its box. The dipole is the whole cell's, and is positive where its positive end is on top.", "in_order": [{"state": "the surface before the step", "is": "a minimum", "bonded_neighbours_Å": {"Y112": "O87 2.18, O126 2.20, O118 2.22, O119 2.25, O97 2.43", "O126": "Y112 2.20, Y106 2.22, Y115 2.23"}, "bader_charges_e": {"Y112": 2.19, "O126": -1.46}, "gap_eV": {"r²SCAN+rVV10": 3.87, "HSE06-D3(BJ)": 4.67}, "band_edges_from_the_vacuum_eV": {"r²SCAN+rVV10": {"highest_filled": -5.13, "lowest_empty": -1.26}, "HSE06-D3(BJ)": {"highest_filled": -5.8, "lowest_empty": -1.14}}, "dipole_e_Å": 0.03}, {"state": "the arriving gas", "is": "a molecule of HF", "lengths_Å": {"F139–H140": 0.92}, "stiff_vibrations_per_cm": [4095], "bonded_neighbours_Å": {"F139": "H140 0.92", "H140": "F139 0.92"}, "bader_charges_e": {"F139": -0.72, "H140": 0.72}, "homo_lumo_gap_eV": {"r²SCAN+rVV10": 9.73, "HSE06-D3(BJ)": 10.74}}, {"state": "the path's start", "is": "no minimum, but the point from which DFT's free relaxation began, as the potential's search placed it", "energy_eV": -0.32, "lengths_Å": {"F139–H140": 0.93, "Y112–F139": 4.28, "O126–H140": 2.54}}, {"state": "the path's end", "is": "a minimum", "energy_eV": -1.98, "lengths_Å": {"F139–H140": 2.01, "Y112–F139": 4.25, "O126–H140": 0.97}, "stiff_vibrations_per_cm": [3686], "bonded_neighbours_Å": {"Y112": "O87 2.16, O118 2.16, O119 2.23, O126 2.32, O97 2.35", "O126": "H140 0.97, Y112 2.32, Y106 2.36, Y115 2.48", "F139": "Y115 2.16", "H140": "O126 0.97"}, "bader_charges_e": {"Y112": 2.19, "O126": -1.38, "F139": -0.83, "H140": 0.6, "sum over the atoms from the gas": -0.23}, "gap_eV": {"r²SCAN+rVV10": 3.92, "HSE06-D3(BJ)": 4.71}, "dipole_e_Å": -0.4, "other_bonds_since_the_reactants": "Y115–F139 formed"}]}, "structures": {"about": "Positions in Å of the reacting groups and the atoms that hold them, with the vacuum along +z. The minima and saddles are r²SCAN+rVV10's. The slab is periodic in its plane, so two bonded atoms may be printed a cell apart.", "the path's start": "O87 9.28 3.39 12.40; O97 9.54 0.85 13.61; Y106 13.19 3.16 14.24; Y112 9.34 3.05 14.56; Y115 11.31 0.14 14.61; O118 7.34 2.20 14.92; O119 9.39 5.26 14.93; O126 11.34 2.31 15.24; F139 10.73 2.83 18.60; H140 10.98 2.81 17.71", "the path's end": "O87 9.26 3.40 12.40; O97 9.57 0.90 13.67; Y106 13.30 3.18 14.16; Y112 9.25 3.06 14.53; Y115 11.32 0.03 14.67; O118 7.31 2.19 14.93; O119 9.38 5.25 14.93; O126 11.36 2.44 15.27; F139 11.49 0.26 16.81; H140 11.46 2.18 16.20"}, "run_times": ["search for the step's paths with the learned potential PET-MAD and D3(BJ) (140 atoms): 958 s on 16 vCPUs (AMD EPYC).", "starts for a second search with the learned potential PET-MAD and D3(BJ) (140 atoms): 431 s on 8 vCPUs (AMD EPYC).", "searches for saddles and their ends with a learned potential, and not DFT (140 atoms): 25 s on one shared H100.", "r²SCAN+rVV10 relaxation in our DFT code, with the learned potential PET-MAD choosing the steps, 2 runs (138 to 140 atoms): 69 to 140 s each on 16 vCPUs (AMD EPYC, AMD EPYC 9755).", "r²SCAN+rVV10 single point in our DFT code, with a search for lower electronic states, 4 runs (138 to 140 atoms): 181 to 313 s each on 16 vCPUs (AMD EPYC, AMD EPYC 9755, Intel Xeon).", "r²SCAN+rVV10 relaxation of a molecule in our DFT code, with the learned potential PET-MAD choosing the steps (2 atoms): 11 s on 8 vCPUs (AMD EPYC).", "r²SCAN+rVV10 single point of a molecule in our DFT code, with a search for lower electronic states (2 atoms): 17 s on 8 vCPUs (AMD EPYC).", "r²SCAN+rVV10 search for saddles and their ends in our DFT code, with the learned potential PET-MAD choosing the steps (140 atoms): 516 s on 16 vCPUs (Intel Xeon).", "rev-vdW-DF2 single point in our DFT code, with a search for lower electronic states, 3 runs (138 to 140 atoms): 115 to 188 s each on 16 vCPUs (AMD EPYC 9755, Intel Xeon, Intel Xeon 6975P-C).", "RPBE single point in our DFT code, with a search for lower electronic states, 3 runs (138 to 140 atoms): 63 to 130 s each on 16 vCPUs (AMD EPYC 9755, Intel Xeon, Intel Xeon Platinum 8488C).", "HSE06-D3(BJ) single point in our DFT code, with a search for lower electronic states, 3 runs (138 to 140 atoms): 21 to 25 s each on one H100.", "ωB97M-V single point in our DFT code, with a search for lower electronic states, 3 runs (138 to 140 atoms): 53 to 64 s each on one H100.", "rev-vdW-DF2 single point of a molecule in our DFT code, with a search for lower electronic states (2 atoms): 9 s on 8 vCPUs (AMD EPYC).", "RPBE single point of a molecule in our DFT code, with a search for lower electronic states (2 atoms): 6 s on 8 vCPUs (AMD EPYC).", "HSE06-D3(BJ) single point of a molecule in our DFT code, with a search for lower electronic states (2 atoms): 12 s on 8 vCPUs (AMD EPYC).", "ωB97M-V single point of a molecule in our DFT code, with a search for lower electronic states (2 atoms): 30 s on 8 vCPUs (AMD EPYC).", "r²SCAN+rVV10 force constants by finite differences in our DFT code, 2 runs (138 to 140 atoms): 487 to 1,643 s each on 16 vCPUs (AMD EPYC, Intel Xeon Platinum 8488C).", "r²SCAN+rVV10 force constants by finite differences in our DFT code (2 atoms): 25 s on 8 vCPUs (AMD EPYC)."]}